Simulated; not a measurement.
{"film": "amorphous Ga–Zn oxide (Ga:Zn = 1:2)", "defect": "one added H", "method": "Plane-wave PAW DFT in VASP 6.6.1, with the potentials In_d, Ga_d_GW, Zn, O and H, at 450 eV, in a periodic amorphous cell of about 72 metal atoms, made self-consistent at the one k-point (¼, ¼, ¼). Each run begins with a rough one in PBEsol, which in a charged cell gives a BRMIX warning, as it starts from neutral atoms. Every run is a single point at a structure that r²SCAN relaxed in our DFT code, in a cell that a learned potential had quenched. A defect's structure is a minimum from a search about one site. It needn't be the lowest there, nor its charge the stable one. The cell has one defect for about 100 O, and a uniform background cancels any charge. Its O are matched to the perfect film's by the least movement, which also names any vacant site, and a distance from the defect is from the nearest of that site and its H. r²SCAN and LAK are meta-GGAs, and HSE06 is a screened hybrid. A hyperfine coupling, as ESR or ENDOR sees it, is between the cell's one unpaired electron and a nucleus, with the atoms at rest, scalar relativity and no spin–orbit coupling. It has an isotropic (Fermi contact) part and a dipolar one, and its principal values include both. The core's polarisation is included for O, and left out for the metals. The nuclear g-factors are 5.586 for ¹H, −0.758 for ¹⁷O, 1.231 for ¹¹⁵In, 1.344 for ⁶⁹Ga and 0.350 for ⁶⁷Zn, from PySCF's table. An atom's spin is that within its own sphere, so the atoms' spins add up to less than one, and H's small sphere holds only about 37% of a neutral H atom's. The spread is the share of the atoms over which the spin lies, by the participation ratio of their spins' sizes. The pattern's standard deviation is that in field of all the ESR lines together, resolved splittings included, from the couplings of all the cell's In, Ga and H, taken as those isotopes, over all directions, at a g of 2 and in a much greater field. It isn't one line's width, and where one nucleus gives most of it, ESR may see separate lines. In, Ga and Zn count as bonded to O within 2.65, 2.35 and 2.5 Å, and to H within 2.45, 2.2 and 2.25, and H to O within 1.3.", "film's_making": "The film is modelled by 7 cubic, periodic and stoichiometric cells of 156 atoms, with no surface and no hydrogen of their own. A learned potential cooled each from a melt, at 30 K/ps from 1,900 to 700 K, at no pressure. Most compositions were cooled more slowly, but those like this one then tend to crystallise. 1 more of this film's cells was dropped for beginning to crystallise. r²SCAN relaxed the cells to zero pressure, though a cube keeps a shear stress of about 1 GPa, and aged them: it put a vacancy (neutral, and +2) or a proton at each O, or a hydride beside each metal atom, relaxed, undid that and relaxed again, and kept any form that was over 0.04 eV lower with no O–O or metal–metal bond. A wider search can still find lower ones. A sputtered or ALD film isn't made so, and its structure may differ.", "known_errors": "Such a form is almost never the stable one, and many sites have none. Of about 2,100, 99% lay over the mean of the two neighbouring charges in HSE06, and a neutral H atom by 1.7 to 3.2 eV. In eight small radicals in r²SCAN, each element's largest principal values were on average within 3% of those of PySCF with all electrons. In another, whose spin lies in a p orbital of O, r²SCAN's isotropic part there was 50% too large, and HSE06's 4%. At a Zn with spin in its d shell, the core's term that is left out can exceed the isotropic coupling. In six defects' cells in r²SCAN, four k-points moved the largest isotropic coupling by at most 3%, though in three the gap closed, so a larger cell, which wasn't tried, might not hold the electron so. LAK's and HSE06's values are at r²SCAN's structure, and would differ at their own. No second code has repeated a film.", "lab_check": "Against the largest principal values at ten nuclei, of interstitial Zn in ZnSe, H in CaF₂, muonium in MgO and the radicals ZnH, GaO and InO, HSE06's median miss was 5%, with eight within 30%, which passes our bars of 15% and three quarters. r²SCAN's was 5%, and LAK's 6%. But the only Ga and In among them, in GaO and InO, were 46 and 68% too small in HSE06, 30 and 44% in r²SCAN, and 10 and 12% in LAK. We found no measured coupling of a vacancy, or in a film.", "series": "Hyperfine couplings: added H atoms in amorphous Ga–Zn oxide (Ga:Zn = 1:2)", "cell": {"name": "cell 6, site 147", "atoms_with_no_defect": "Ga24 Zn48 O84", "side_Å": 12.54, "film's_density_g/cm³": 5.14}, "charge": "0", "hydrogen_is": "H on metal", "about_this_form": ["This form is a minimum in r²SCAN, but not in HSE06. Relaxing it in HSE06 in our DFT code led to another structure, with a move of 2.2 Å and a formation energy about 1.9 eV lower, whose highest electron lies in the conduction band. All values here, HSE06's included, are at r²SCAN's structure.", "The perfect film here is a lower form of the cell, to which the search for this defect led."], "electrons": "one fewer than O²⁻, OH⁻, H⁻ and H₂ need, as with a neutral H atom or a hole on O", "energy_over_the_mean_of_the_two_neighbouring_charges'_forms_(at_−1,_the_one_that_was_searched_as_H⁻_on_metal)_in_HSE06_in_dft,_which_is_positive_if_this_form_is_never_the_stable_one_eV": 2.23, "spin's_spread": {"r²SCAN": 0.07, "LAK": 0.071, "HSE06": 0.054}, "atom_with_the_most_spin_in_its_sphere": {"r²SCAN": "H 156", "LAK": "O 104", "HSE06": "H 156"}, "nuclei,_which_are_any_H_and_the_atoms_with_the_most_spin_or_contact_density": [{"nucleus": "¹H of atom 156", "neighbours_(and_how_many_O_each_metal_has)": "Zn at 1.78 Å (4 O), Zn at 1.81 Å (3 O), Zn at 1.98 Å (4 O); nearest O at 2.46 and 2.54 Å", "spin_in_s,_p_and_d": {"r²SCAN": "0.146 0.001 0.000", "LAK": "0.143 0.000 0.000", "HSE06": "0.185 0.000 0.000"}, "isotropic_coupling_MHz": {"HSE06": 709}, "principal_values_MHz": {"HSE06": [707, 708, 711]}}, {"nucleus": "¹⁷O of atom 104", "neighbours_(and_how_many_O_each_metal_has)": "Zn at 1.92 Å (4 O), Zn at 1.97 Å (4 O), Zn at 1.97 Å (4 O)", "from_the_defect_Å": 2.54, "in_the_perfect_film": "Zn at 1.91 Å (4 O), Zn at 1.92 Å (4 O), Zn at 2.05 Å (4 O), Zn at 2.06 Å (4 O)", "moved_from_there_Å": 0.92, "spin_in_s,_p_and_d": {"r²SCAN": "0.003 0.138 0.000", "LAK": "0.004 0.144 0.000", "HSE06": "0.004 0.161 0.000"}, "isotropic_coupling_MHz": {"HSE06": -17.8}, "principal_values_MHz": {"HSE06": [12.1, 12.9, -78.5]}}, {"nucleus": "¹⁷O of atom 153", "neighbours_(and_how_many_O_each_metal_has)": "Ga at 1.86 Å (5 O), Zn at 1.91 Å (4 O), Zn at 1.94 Å (4 O)", "from_the_defect_Å": 2.46, "in_the_perfect_film": "Ga at 1.83 Å (5 O), Zn at 1.89 Å (4 O), Zn at 1.91 Å (4 O)", "moved_from_there_Å": 0.09, "spin_in_s,_p_and_d": {"r²SCAN": "0.001 0.068 0.000", "LAK": "0.002 0.071 0.000", "HSE06": "0.002 0.074 0.000"}, "isotropic_coupling_MHz": {"HSE06": -7.6}, "principal_values_MHz": {"HSE06": [6.9, 7.0, -36.7]}}, {"nucleus": "⁶⁷Zn of atom 26", "neighbours": "O at 1.97, 2.00, 2.01 and 2.05 Å; H at 1.78 Å; nearest metal Zn at 2.62 Å", "from_the_defect_Å": 1.78, "in_the_perfect_film": "O at 1.92, 1.96, 1.97 and 1.99 Å; nearest metal Zn at 2.65 Å", "moved_from_there_Å": 0.27, "spin_in_s,_p_and_d": {"r²SCAN": "-0.010 0.000 0.070", "LAK": "-0.010 -0.002 0.074", "HSE06": "-0.013 0.000 0.063"}, "isotropic_coupling_MHz": {"HSE06": -57.5}, "principal_values_MHz": {"HSE06": [-46.8, -53.6, -72.1]}}, {"nucleus": "⁶⁷Zn of atom 68", "neighbours": "O at 1.85, 1.87 and 2.05 Å; H at 1.81 Å; nearest metal Zn at 2.91 Å", "from_the_defect_Å": 1.81, "in_the_perfect_film": "O at 1.88, 1.92, 2.06 and 2.15 Å; nearest metal Zn at 2.74 Å", "moved_from_there_Å": 0.2, "spin_in_s,_p_and_d": {"r²SCAN": "-0.007 0.012 0.042", "LAK": "-0.007 0.012 0.042", "HSE06": "-0.008 0.015 0.039"}, "isotropic_coupling_MHz": {"HSE06": -39.3}, "principal_values_MHz": {"HSE06": [-26.7, -40.2, -51.0]}}, {"nucleus": "⁶⁷Zn of atom 35", "neighbours": "O at 1.91, 1.94, 1.96 and 2.00 Å; H at 1.98 Å; nearest metal Zn at 2.91 Å", "from_the_defect_Å": 1.98, "in_the_perfect_film": "O at 1.89, 1.93, 1.95 and 1.96 Å; nearest metal Zn at 2.90 Å", "moved_from_there_Å": 0.13, "spin_in_s,_p_and_d": {"r²SCAN": "-0.007 -0.006 0.054", "LAK": "-0.007 -0.006 0.058", "HSE06": "-0.008 -0.006 0.044"}, "isotropic_coupling_MHz": {"HSE06": -33.3}, "principal_values_MHz": {"HSE06": [-23.3, -37.4, -39.3]}}, {"nucleus": "⁶⁷Zn of atom 54", "neighbours": "O at 1.94, 1.95, 1.97 and 1.99 Å; nearest metal Ga at 2.83 Å", "from_the_defect_Å": 2.58, "in_the_perfect_film": "O at 1.91, 1.95, 1.97 and 2.05 Å; nearest metal Zn at 2.74 Å", "moved_from_there_Å": 0.19, "spin_in_s,_p_and_d": {"r²SCAN": "-0.002 -0.002 0.002", "LAK": "-0.002 -0.003 0.002", "HSE06": "-0.002 -0.003 0.000"}, "isotropic_coupling_MHz": {"HSE06": -7.9}, "principal_values_MHz": {"HSE06": [-7.7, -8.0, -8.1]}}], "ESR_pattern's_standard_deviation_mT": {"whole": {"r²SCAN": 10.3, "LAK": 10.0, "HSE06": 12.7}, "without_the_nucleus_that_adds_most": {"r²SCAN": 1.0, "LAK": 1.2, "HSE06": 0.9}}, "run_times": ["r²SCAN single point with spin, and hyperfine couplings, in VASP (157 atoms): 1,230 s on 16 vCPUs (Intel Xeon).", "LAK single point with spin, and hyperfine couplings, in VASP (157 atoms): 1,225 s on 16 vCPUs (AMD EPYC).", "HSE06 single point with spin, and hyperfine couplings, in VASP (157 atoms): 3,142 s on 32 vCPUs (AMD EPYC)."]}